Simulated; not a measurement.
{"formula": "PtSb", "space_group": "P6_3/mmc", "property": "Bader charges", "method": {"name": "r²SCAN, with Bader's analysis of the density", "program": "our DFT code", "known_error": "In our tests on over 100 crystals, our DFT code's and VASP's mean charges of an element differed by 0.01 e in the median, and by about 0.3 e at most, in perchlorates, where our DFT code's match a calculation with all the electrons."}, "notes": ["A Bader charge is not an oxidation state: in a salt it's usually smaller, and in an alloy it also counts how the atoms share the space.", "Our own script averages the atoms' charges, and gives any maximum of the density on a bond between two like atoms of a non-metal or metalloid to those atoms.", "Electrons between the atoms, as in an electride, count as an atom's unless the density has a maximum there.", "The values leave out spin–orbit coupling."], "structure": {"cell": {"a": 4.179, "c": 5.528}, "sites": [["Pt", "2a", 0, 0, 0], ["Sb", "2c", "1/3", "2/3", 0.25]], "relaxed_in": "r²SCAN", "starting_structure": "a measured one from the Crystallography Open Database"}, "values": {"mean_charges_e": {"Pt": -0.7, "Sb": 0.7}, "mean_basin_volumes_Å3": {"Pt": 21.1, "Sb": 20.7}}, "ground_state": {"method": "r²SCAN", "program": "our DFT code", "energy_above_hull_meV_per_atom": 12, "magnetic_order": "none"}, "run_times": {"this_property": ["Our DFT code, r²SCAN single point with Bader charges (4 atoms, 3,072 k-points): 8 s on 4 vCPUs (AMD EPYC)."]}}